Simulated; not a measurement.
{"formula": "Mn2UPuO8", "space_group": "Cmmm", "property": "relaxed structure and formation energy", "method": {"name": "r²SCAN+U (U = 1.7 eV on Mn, 1 eV on uranium and 1 eV on Pu)", "program": "dft", "known_error": "On 18 oxides and halides of Np and Pu in our tests, each left out of the fit of its elements' energies, it missed measured formation enthalpies by 0.04 eV per atom on average, but, partly against estimated enthalpies, it put some halides 0.05 to 0.27 too low."}, "notes": ["A learned potential took the relaxation's first steps, and DFT finished it. No distortion of lower symmetry was looked for, except any that an order of spins or orbitals brings, so the crystal may be unstable against one.", "The values with spin–orbit coupling rest on a further run, with no atom moved and the spins started along c. All the others leave it out.", "The hull is built from a list of measured and predicted phases of these elements, in the same method. Most of those were relaxed by a learned potential and then loosely by DFT, which in a few left the potential's cell as it was.", "The energies of the metals with a U, and of O₂, F₂ and Cl₂, each have a shift that is fitted to measured formation enthalpies.", "The density takes Pu's mass number as 244.", "The states at the Fermi level are averaged over about 0.1 eV.", "A label such as O1 counts that element's sites, in the structure's order.", "Our list of phases has no other structure of this formula, so none was compared.", "The moments on plutonium are the spins alone, without the orbital moment, which opposes the spin and is usually as large or larger. The real moments on plutonium, and their order, may be quite different, or they may vanish.", "Uranium and plutonium have no stable isotopes, so this crystal is radioactive.", "The formation energy isn't corrected for spin–orbit coupling.", "r²SCAN+U can choose the wrong magnetic order, or give one to a crystal that really has none."], "caution": "Some of these results are doubtful; see the notes after them.", "structure": {"cell": {"a": 6.61, "b": 6.533, "c": 7.026}, "sites": [["Mn", "4k", 0, 0, 0.2497], ["U", "2b", 0.5, 0, 0], ["Pu", "2c", 0.5, 0, 0.5], ["O", "4g", 0.2002, 0, 0], ["O", "4h", 0.1986, 0, 0.5], ["O", "8n", 0, 0.2976, 0.2404]], "relaxed_in": "r²SCAN+U (U = 1.7 eV on Mn, 1 eV on uranium and 1 eV on Pu)", "before_relaxation": {"source": "a calculated one from the Alexandria database", "space_group": "Cmmm", "cell": {"a": 6.709, "b": 6.773, "c": 6.989}, "sites": [["Mn", "4k", 0, 0, 0.2483], ["U", "2b", 0.5, 0, 0], ["Pu", "2c", 0.5, 0, 0.5], ["O", "4g", 0.2035, 0, 0], ["O", "4h", 0.2083, 0, 0.5], ["O", "8n", 0, 0.3084, 0.2475]]}}, "values": {"formation_energy_eV_per_atom": -2.7, "energy_above_hull_meV_per_atom": 105, "band_gap_eV": 0.0, "states_at_fermi_level_per_eV_per_atom": 0.18, "unenhanced_sommerfeld_coefficient_mJ_per_K2_per_mol_of_atoms": 0.42, "density_g_per_cm3": 7.88, "volume_Å3_per_atom": 12.64, "magnetic_order": "ferromagnetic", "kind_of_order_is_decided_in_this_method": false, "net_moment_μB_per_formula_unit": 12.0, "band_gap_with_spin_orbit_eV": 0.0, "states_at_fermi_level_with_spin_orbit_per_eV_per_atom": 0.16, "dimensions_of_bonding": 3, "is_polar": false, "nearest_neighbours_Å": {"Mn–O": 1.95, "U–O": 1.98, "Pu–O": 1.99}, "neighbours": {"Mn": "6 O (2 at 1.95, 2 at 2.19 and 2 at 2.20 Å, the nearest two 176° apart) [MnO₆ octahedron, uneven bonds, angles 73 to 106°]", "U": "6 O (2 at 1.98 and 4 at 2.14 Å) [UO₆ octahedron, angles 76 to 104°]", "Pu": "6 O (2 at 1.99 and 4 at 2.25 Å, the nearest two 180° apart) [PuO₆ octahedron, uneven bonds, angles 72 to 108°]", "O1": "1 U at 1.98 Å and 2 Mn at 2.20 Å", "O2": "1 Pu at 1.99 Å and 2 Mn at 2.19 Å", "O3": "1 Mn at 1.95 Å, 1 U at 2.14 Å and 1 Pu at 2.25 Å"}, "shortest_distances_of_other_pairs_Å": {"Mn–Mn": 3.51, "U–Pu": 3.51, "Mn–U": 3.71, "Mn–Pu": 3.71}, "lowest_mixture_of_other_formulas": [{"formula": "Mn2UO6", "space_group": "P4_2/mnm", "share_of_atoms": 0.75, "formation_energy_eV_per_atom": -2.536, "structure_is_from": "our own calculations"}, {"formula": "PuO2", "space_group": "Fm-3m", "share_of_atoms": 0.25, "formation_energy_eV_per_atom": -3.613, "structure_is_from": "the Materials Project"}], "energy_above_that_mixture_meV_per_atom": 105}, "notes_on_the_results": {"notes": ["Through its 6 O, Mn shares edges with 2 Mn, and corners with 4 U and 4 Pu. Through its 6 O, U shares edges with 2 Pu, and corners with 8 Mn. Through its 6 O, Pu shares edges with 2 U, and corners with 8 Mn.", "The formation energy is relative to Mn's fitted energy, uranium's fitted energy, Pu's fitted energy and O₂'s fitted energy.", "An order of the f orbitals strains the crystal by up to 0.4% and shifts atoms by up to 0.01 Å, which is averaged out in the structure that is given.", "Occupations of the d and f shells' natural orbitals, out of 1 for each spin, with U = 1.7 eV on Mn and 1 eV on Pu and 1 eV on uranium: Mn, majority 0.99 × 3, 0.97, 0.72 and minority 0.17, 0.10, 0.05 × 2, 0.03; U, majority 0.40, 0.27, 0.24, 0.18, 0.16, 0.14, 0.02 and minority 0.35, 0.23, 0.19, 0.13, 0.10 × 2, 0.01; Pu, majority 0.99, 0.98, 0.96, 0.62, 0.26, 0.24, 0.13 and minority 0.24, 0.15, 0.11, 0.08, 0.04 × 2, 0.01. These 5f orbitals are found without spin–orbit coupling, which would mix them, so the real states are combinations of them.", "The electrons with a U may settle in several states, and this is the lowest that a search found in this cell. The orbitals with a U have less symmetry than the starting structure, and the atoms were free to follow.", "It has no gap, as the valence and conduction bands overlap, by at least 0.22 eV.", "With spin–orbit coupling it has no gap, as the valence and conduction bands, of both spins together, overlap by at least 0.15 eV. Without it there is none, as they overlap by at least 0.22 eV. The two overlaps come from different k-points, so a change in them needn't all be the coupling's.", "The crystal comes out as a metal with its U, which suits insulators: a U favours moments, and an order of charges or orbitals that would open a gap can be missed."]}, "run_times": {"relaxation_and_ground_state": ["The learned potential PET-OMat, first guess at the structure, which DFT may not use (12 atoms): 9 s on 4 vCPUs (AMD EPYC).", "r²SCAN+U single point, 10 runs (12 atoms, spin-polarised): from 7 s (36 k-points, light settings) to 3.3 min (72 k-points) on 4 vCPUs, summing to 12 min.", "r²SCAN+U single point, 23 runs (spin-polarised): from 22 s (12 atoms, 192 k-points, light settings) to 1.7 min (48 atoms, 48 k-points, light settings) on 16 vCPUs (Intel Xeon), summing to 20 min.", "r²SCAN+U search for the lowest filling of the orbitals, 3 runs (12 atoms, spin-polarised, light settings): from 7 s to 3.4 min (both of those: 18 k-points) on 4 vCPUs, summing to 6.6 min.", "r²SCAN+U relaxation, 6 runs (spin-polarised): from 1.9 min (12 atoms, 240 k-points, 3 steps) to 14 min (24 atoms, 120 k-points, 9 steps) on 16 vCPUs, summing to 36 min.", "r²SCAN+U single point with band energies, 5 runs (12 atoms, 576 k-points, spin-polarised): from 75 s (bands at 407 k-points) to 1.9 min (bands at 47 k-points) on 16 vCPUs, summing to 7.9 min.", "r²SCAN+U single point with density of states (12 atoms, 126 k-points, 1,008-point k-mesh for the density of states, spin-polarised): 41 s on 16 vCPUs (Intel Xeon).", "r²SCAN+U+SOC single point with density of states (12 atoms, 126 k-points, 1,008-point k-mesh for the density of states): 6.6 min on 16 vCPUs (Intel Xeon).", "r²SCAN+U+SOC single point with band energies (12 atoms, 126 k-points, bands at 18 k-points): 4.5 min on 16 vCPUs (Intel Xeon).", "Together these used 22 vCPU-hours."]}}